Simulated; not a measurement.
{"formula": "Zr3AlC2", "space_group": "P6_3/mmc", "property": "Seebeck coefficient against doping and temperature", "of": {"carriers": "holes"}, "method": {"name": "Boltzmann equation at a constant relaxation time, on HSE06's bands with spin–orbit coupling, as our own script fitted them to its levels and r²SCAN's", "program": "The DFT code and BoltzTraP2 26.3.1", "known_error": "In our tests on five undoped semimetals at 300 K, it had the wrong sign in two, and missed the measured coefficients by 8 to 79 μV/K, while it gave another, Fe₂VAl, a false gap of about 1 eV. In later tests with the DFT code on ScAs and WSi₂, whose bands overlap by over 1 eV, it had the right signs, and missed their small coefficients by up to 7 μV/K. Our only test on a doped crystal whose bands overlap by over 0.1 eV in r²SCAN was Cu₃SbSe₄, which is really a semiconductor, and there it missed measured coefficients by up to 370 μV/K. Our checks add no k-points between the lines that a note describes, so a value can occasionally be off by several times what they show, above all where many bands cross near an edge, as in a supercell."}, "notes": ["Each mass is that of one parabolic band with as many holes and the same conductivity or Seebeck coefficient. Those are of the holes alone, and count the undoped crystal's own among them.", "The values without an axis are for grains of all orientations side by side.", "While one sign of carrier conducts, the coefficient depends on how the relaxation time changes with energy, and not on its length. The second set of values has scattering in proportion to the density of states, which in doped crystals missed measurements by more, nearly always falling short, and sometimes had the wrong sign. Among undoped semimetals it had the measured sign in CoSi, NbP, NbAs, TaAs and ScAs, but on r²SCAN's bands not in Fe₂VAl.", "Doping only moves the Fermi level in the static crystal's bands, which is crude at 10²¹ per cm³. Phonon drag and polarons are left out, and whether the crystal can be so doped or so heated isn't calculated."], "caution": "Some of these results are doubtful; see the notes after them.", "structure": {"cell": {"a": 3.335, "c": 19.938}, "sites": [["Zr", "2a", 0, 0, 0], ["Zr", "4f", "1/3", "2/3", 0.1304], ["Al", "2b", 0, 0, 0.25], ["C", "4f", "1/3", "2/3", 0.5709]], "relaxed_in": "r²SCAN", "starting_structure": "a calculated one from the Open Quantum Materials Database"}, "values": {"net_doping_per_cm3": [1e+18, 1e+19, 1e+20, 1e+21], "seebeck_coefficient_microvolt_per_K": {"300 K": [4, 4, 4, 6], "600 K": [9, 9, 9, 12], "900 K": [13, 13, 14, 15]}, "seebeck_coefficient_with_scattering_by_density_of_states_microvolt_per_K": {"300 K": [6, 6, 6, 5], "600 K": [10, 10, 10, 10], "900 K": [13, 13, 13, 12]}, "seebeck_coefficient_by_axis_microvolt_per_K": {"a": {"300 K": [5, 5, 5, 6], "600 K": [11, 11, 11, 12], "900 K": [15, 15, 15, 16]}, "c": {"300 K": [-8, -8, -7, 8], "600 K": [-5, -5, -4, 11], "900 K": [-2, -2, -1, 9]}}, "conductivity_over_relaxation_time_1e18_per_ohm_m_s": {"300 K": [270, 270, 280, 290], "600 K": [280, 280, 280, 290], "900 K": [280, 280, 280, 290]}, "conductivity_over_relaxation_time_by_axis_1e18_per_ohm_m_s": {"a": {"300 K": [370, 370, 370, 390], "600 K": [370, 370, 370, 390], "900 K": [380, 380, 380, 390]}, "c": {"300 K": [81, 81, 81, 81], "600 K": [86, 86, 86, 87], "900 K": [91, 91, 91, 92]}}, "undoped_seebeck_coefficient_microvolt_per_K": {"300 K": 4, "600 K": 9, "900 K": 13}, "undoped_seebeck_coefficient_with_scattering_by_density_of_states_microvolt_per_K": {"300 K": 6, "600 K": 10, "900 K": 13}, "undoped_seebeck_coefficient_by_axis_microvolt_per_K": {"a": {"300 K": 5, "600 K": 11, "900 K": 15}, "c": {"300 K": -8, "600 K": -5, "900 K": -2}}, "undoped_conductivity_over_relaxation_time_1e18_per_ohm_m_s": {"300 K": 270, "600 K": 280, "900 K": 280}, "undoped_conductivity_over_relaxation_time_by_axis_1e18_per_ohm_m_s": {"a": {"300 K": 370, "600 K": 370, "900 K": 380}, "c": {"300 K": 81, "600 K": 86, "900 K": 91}}, "undoped_carriers_of_each_sign_per_cm3": {"300 K": 6.5e+21, "600 K": 6.5e+21, "900 K": 6.6e+21}, "fermi_level_below_the_valence_band_top_eV": {"300 K": [1.39, 1.39, 1.4, 1.46], "600 K": [1.39, 1.39, 1.4, 1.46], "900 K": [1.39, 1.4, 1.4, 1.46]}, "conductivity_mass_in_electron_masses": {"300 K": [1.2, 1.2, 1.2, 1.3], "600 K": [1.2, 1.2, 1.2, 1.2], "900 K": [1.2, 1.2, 1.2, 1.2]}, "seebeck_mass_in_electron_masses": {"300 K": [0.7, 0.7, 0.7, 0.81], "600 K": [0.83, 0.83, 0.83, 0.89], "900 K": [0.85, 0.85, 0.85, 0.87]}, "highest_power_factor_over_relaxation_time_1e10_W_per_m_K2_s": {"300 K": 1.0, "600 K": 4.0, "900 K": 6.9}, "doping_at_that_power_factor_per_cm3": {"300 K": 1e+21, "600 K": 1e+21, "900 K": 1e+21}, "seebeck_coefficient_at_that_power_factor_microvolt_per_K": {"300 K": 6, "600 K": 12, "900 K": 15}, "overlap_of_these_bands_eV": 2.58}, "ground_state": {"method": "r²SCAN", "program": "dft", "energy_above_hull_meV_per_atom": 18, "magnetic_order": "none"}, "notes_on_the_results": {"notes": ["The bands are r²SCAN's, corrected by a fit to HSE06's own levels at 68 k-points. Near the edges the fit misses a point that is left out of it by about 19 meV, on average.", "The bands have an overlap of 2.58 eV. A narrow gap or an overlap can change much with the method, and these results with it. HSE06 was made self-consistent on a thin k-mesh, which can widen a narrow gap by about 0.05 eV.", "The sums count the calculated bands' states within 1.2 eV of the band edges, with BoltzTraP2's limit on the Fermi function's argument (fd._FD_XMAX) set to 60. For the second set, our script finds the mean squared velocity at each energy in bins of 0.005 meV, on up to eight randomly shifted k-meshes.", "BoltzTraP2 interpolated the bands from 2,169 k-points that symmetry leaves distinct, and misses further points in and around the overlap by about 4 meV. The crystal's lattice planes lie up to 19.9 Å apart, so each k-point near a band edge was put on a line of 16 across the zone, at right angles to those planes. As a check, the sums were repeated with lines of half as many, and with a Fourier series that is smoother from one line to the next, and on a coarser mesh of the interpolated bands, each time with other random shifts. That changes the given tables of Seebeck coefficients and conductivities by 2% or less, with a coefficient's size taken as at least 86 μV/K and at most 500.", "If the real crystal has a gap, even HSE06 may leave it too narrow or closed, since the structure was relaxed without one, which can move the bonds that set it.", "The undoped crystal's own electrons and holes change the coefficient by 10 μV/K or more up to 10²¹ per cm³ at 300 K, up to 10²¹ at 600 K and up to 10²¹ at 900 K, and the second set's often at heavier doping and lower temperature too. Those values hang on the overlap, and on giving electrons and holes the same relaxation time.", "The undoped values hang on the overlap, and the coefficient above all on the assumption that electrons and holes have the same relaxation time.", "The highest power factor is sought among the dopings of 10¹⁷ to 10²¹ per cm³ that give the coefficient the carriers' own sign, and leave the Fermi level within 0.5 eV of the overlap. At 300, 600 and 900 K it is still rising at one of those limits. At 300, 600 and 900 K its coefficient is under 100 μV/K in size, so the carriers' own conduction of heat would leave a poor thermoelectric."]}, "run_times": {"this_property": ["r²SCAN+SOC single point with band energies, 23 runs (12 atoms, 432 k-points): from 10 s (bands at 5 k-points) to 3.6 min (bands at 126 k-points) on 16 vCPUs, summing to 27 min.", "Gaussian-process model of a hybrid's correction to the bands, 5 runs: 1 to 2 s each on 4 vCPUs (Intel Xeon), summing to 7 s.", "HSE06+SOC single point with band energies, 4 runs (12 atoms, 25 k-points, light settings): from 6.8 min to 7.5 min (both of those: bands at 15 k-points) on 16 vCPUs (AMD EPYC), summing to 29 min.", "BoltzTraP2, band interpolation and Boltzmann transport, 4 runs (12 atoms, 18 bands): from 96 s (1,773 irreducible k-points) to 2.5 min (2,169 irreducible k-points) on 4 vCPUs (AMD EPYC), summing to 7.7 min.", "Together these used 15 vCPU-hours."]}}